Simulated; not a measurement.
{"step": "CHCHCHCHCC* + O* → CCHCHCHCC* + OH*", "face": "Cu(111)", "about": "Part of a network of reactions for the thermal atomic layer deposition of Cu on itself. The slab was cut from the crystal at rev-vdW-DF2's lattice (a = 3.608 Å), and is 6.2 Å thick, with its lowest 50% of atoms held. In rev-vdW-DF2's tests of this slab with Cl, CO and an adatom, a finer k-mesh than the energies' moved an energy of adsorption by up to 0.02 eV (1.4%), a wider cell (where the site was the same) by 0.03 eV (2.2%), and more held layers by 0.04 eV (3.0%), where the percentages are of those energies' mean size.", "method": "Plane-wave PAW DFT in our DFT code. rev-vdW-DF2 made the structures and vibrations, from starts that learned potentials proposed, and r²SCAN+rVV10, optB88-vdW and RPBE are single points on those structures. optB88-vdW is close kin to rev-vdW-DF2, so their agreement shows little, and RPBE has no dispersion, so it binds large fragments too weakly. A star marks what is adsorbed. Each fragment is alone in its cell on a clean face, where a film that grows is crowded and rough. Energies are electronic, with no zero-point energy unless they say so. The slab is Cu64, with its lowest 32 atoms held, in a cell of 0.90 nm² by 25 Å, with a dipole correction. Its k-mesh is 2×2 shifted for structures and 4×4 shifted for energies, which are extrapolated from a Gaussian smearing of 0.2 eV. Each energy had a search for lower electronic states. rev-vdW-DF2's also tested for a magnet, and the other methods have spin only where it found one. Wavenumbers are with the slab held still, so by the reduced mass the stretch of a bond to one of its atoms is too low, by up to about half where that atom is much the lighter. Reactants and products are each at their lowest found, and apart, from runs that aren't among those timed here. Atoms count as bonded within 1.22 times the sum of their covalent radii plus 0.1 Å, and hollows of different stacking aren't told apart.", "search": "The learned potential PET-MAD began 18 scans and 40 guesses with the bonds half made, and refined the lowest, which it also tried at 24 other places. Another learned potential climbed from 32 copies of the lowest tops. DFT tried 3 of the lowest paths, and a lower one may exist. Moves between sites and conformers are taken to be faster than the step. One calculator jumped between all these structures, which is the likely cause of any warning on its trajectory's energy.", "known_errors": ["Against 15 barriers of small molecules on Ru, Rh, Ir and NiAl, derived from measurements (three are those of functionals that match molecular beams, one of them RPBE), the mean absolute error was 0.41 eV (46% of the mean size) in rev-vdW-DF2, 0.50 (55%) in r²SCAN+rVV10, 0.35 (39%) in optB88-vdW and 0.16 (18%) in RPBE. On average rev-vdW-DF2 put the 7 from the gas 0.56 eV (77%) too low, the 5 splittings on the surface 0.29 eV (31%) too low and the 3 recombinations 0.28 eV (22%) too high. In rev-vdW-DF2, 29 differences between them of over 0.2 eV (0.87 on average) were 58% off, and 86% had the right sign. So rev-vdW-DF2 missed our pass mark (0.2 eV and 25%, with differences under 50% off and 85% right in sign). RPBE met it. Trends between faces are barely tested. No measured case had a halogen, a precursor or a large ligand, or was on Mo or a silicide.", "A random 162 steps were searched again on PET-MAD alone, about three times as hard and from another seed. In rev-vdW-DF2 its top was over 0.1 eV lower (about 14% of a typical barrier) in 24, and that much higher in 11. Only 10 of the lower ones were converged saddles that lead to the products, and those were at most 0.5 eV lower.", "As a test of the program alone, VASP made r²SCAN+rVV10 single points on the same structures for 1099 steps of smaller fragments without spin. Its barriers differed from our DFT code's by a mean 0.004 eV (0.6% of their mean size), and by at most 0.03."], "outcome": "The top is a saddle that was converged on DFT's forces, with a negative curvature along its mode. DFT relaxations from its two sides gave the structures before and after it. Those could stop at 0.05 eV/Å, so either may be a shelf and no true minimum.", "top_above_the_reactants_eV": {"rev-vdW-DF2": 0.85, "r²SCAN+rVV10": 0.97, "optB88-vdW": 0.89, "RPBE": 0.84, "range": "0.13 eV, 15% of their mean size (0.12 eV without RPBE)"}, "reaction_energy_eV": {"rev-vdW-DF2": -0.41, "r²SCAN+rVV10": -0.42, "optB88-vdW": -0.38, "RPBE": -0.45, "range": "0.07 eV, 17% of their mean size (0.04 eV without RPBE)", "signs": "agree"}, "rates": {"about": "By transition-state theory, at kT/h over the highest in free energy of the top and the two sides, with no tunnelling, diffusion or count of equivalent paths. Where two fragments meet, a constant is per site, and is to be multiplied by both coverages. The adsorbate's atoms vibrate harmonically on a rigid slab, with imaginary modes and those under 50 cm⁻¹ raised to that, which understates the entropy of what is loosely bound.", "°C": [200, 300, 400], "forward": {"rev-vdW-DF2_zero_point_change_to_the_top_eV": -0.15, "rev-vdW-DF2_prefactor_over_the_top_at_300_°C_per_s": "1.2e+13", "log10_rate_constant_per_s": {"rev-vdW-DF2": [5.5, 6.9, 7.9], "r²SCAN+rVV10": [4.2, 5.8, 7.0], "optB88-vdW": [5.1, 6.6, 7.6], "RPBE": [5.6, 7.0, 7.9], "range": [1.4, 1.2, 0.9], "range_without_RPBE": [1.3, 1.1, 0.9]}}, "backward": {"rev-vdW-DF2_zero_point_change_to_the_top_eV": -0.13, "rev-vdW-DF2_prefactor_over_the_top_at_300_°C_per_s": "5.2e+12", "log10_rate_constant_per_s": {"rev-vdW-DF2": [0.6, 2.8, 4.3], "r²SCAN+rVV10": [-0.7, 1.6, 3.3], "optB88-vdW": [0.5, 2.7, 4.2], "RPBE": [0.4, 2.5, 4.1], "range": [1.3, 1.2, 1.0], "range_without_RPBE": [1.3, 1.2, 1.0]}}}, "in_rev-vdW-DF2": {"apart": {"CHCHCHCHCC*": "C to 3 Cu (×2)", "O*": "O to 3 Cu", "CCHCHCHCC*": "C to 3 Cu (×2); C to 1 Cu", "OH*": "O to 3 Cu"}, "along_the_path": {"before": {"eV_against_the_top_on_the_structures_mesh": -0.72, "parting_C9–H10_Å": 1.1, "forming_H10–O11_Å": 2.19, "bonded": "C to 3 Cu; C to 1 Cu; C to 2 Cu; O to 3 Cu"}, "top": {"eV_against_the_top_on_the_structures_mesh": 0.0, "parting_C9–H10_Å": 1.36, "forming_H10–O11_Å": 1.31, "bonded": "C to 3 Cu (×2); O to 3 Cu"}, "after": {"eV_against_the_top_on_the_structures_mesh": -1.14, "parting_C9–H10_Å": 3.99, "forming_H10–O11_Å": 0.97, "bonded": "C to 3 Cu (×2); O to 3 Cu"}}, "at_the_top": {"bonds_to_the_slab_Å": {"C1–Cu(s)": [1.97, 2.0, 2.06], "C9–Cu(s)": [1.96, 2.08, 2.13], "O11–Cu(s)": [1.92, 1.93, 2.18]}, "own_bonds_Å": {"C1–C2": 1.27, "C2–C3": 1.39, "C3–C5": 1.38, "C5–C7": 1.43, "C7–C9": 1.39, "C9–H10": 1.36}, "bader_charge_e": -1.66, "bader_charges_e": {"C1": -0.32, "C2": -0.32, "C3": 0.06, "C5": 0.01, "C7": -0.03, "C9": -0.56, "O11": -0.99}, "work_function_eV": {"clean": 5.02, "with_it": 4.47}, "d_band_centre_of_the_bonded_atoms_when_clean_eV": -2.44, "largest_move_of_a_slab_atom_Å": 0.15, "wavenumbers_cm-1": "1530i 67 136 158 174 198 242 289 304 332 347 366 407 467 526 548 690 778 834 903 921 978 1041 1202 1222 1321 1382 1398 1502 1861 2988 3025 3066", "structure_Å": "C1 0.00 0.00 1.36; C2 -0.86 -0.11 2.29; C3 -1.62 -0.30 3.43; H4 -1.04 -0.52 4.34; C5 -3.00 -0.34 3.55; H6 -3.38 -0.69 4.51; C7 -3.99 -0.05 2.57; H8 -4.99 -0.44 2.81; C9 -3.88 0.78 1.46; H10 -3.13 1.91 1.63; O11 -2.59 3.06 1.33; Cu(s) -1.28 -0.85 -0.01; Cu(s) 1.31 -0.76 0.11; Cu(s) 0.11 1.48 0.02; Cu(s) -2.47 1.36 -0.03; Cu(s) -3.84 -0.79 0.10; Cu(s) -5.13 1.43 0.09; Cu(s) -3.86 3.74 0.06; Cu(s) -1.20 3.67 0.13"}}, "run_times": ["a search for a fragment's poses with the learned potential PET-MAD (74 atoms): 643 s on 16 vCPUs (AMD EPYC).", "a search for a step's saddles with the learned potential PET-MAD (75 atoms): 1,206 s on 16 vCPUs (AMD EPYC).", "rev-vdW-DF2 search for a saddle and its ends in our DFT code, with the learned potential PET-MAD choosing the steps (75 atoms): 1,003 s on 16 vCPUs (AMD EPYC).", "rev-vdW-DF2 relaxation of a slab in our DFT code (64 atoms): 33 s on 16 vCPUs (AMD EPYC).", "rev-vdW-DF2 single point on a slab in our DFT code, with a search for lower electronic states, 3 runs (64 to 75 atoms): 22 to 428 s each on 16 vCPUs (AMD EPYC).", "r²SCAN+rVV10 single point on a slab in our DFT code, with a search for lower electronic states, 2 runs (64 to 75 atoms): 210 to 402 s each on 16 vCPUs (AMD EPYC, Intel Xeon).", "optB88-vdW single point on a slab in our DFT code, with a search for lower electronic states, 2 runs (64 to 75 atoms): 73 to 108 s each on 16 vCPUs (AMD EPYC, Intel Xeon).", "RPBE single point on a slab in our DFT code, with a search for lower electronic states, 2 runs (64 to 75 atoms): 50 to 78 s each on 16 vCPUs (AMD EPYC).", "searches for saddles and their ends with a learned potential, and not DFT (75 atoms): 13 s on one shared H100.", "rev-vdW-DF2 force constants of an adsorbate by finite differences in our DFT code, 2 runs (75 atoms): 455 to 606 s each on 16 vCPUs (AMD EPYC)."]}